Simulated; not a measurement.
{"series": "Ions by the loss of Br from BFₙBr, in the gas", "what_changes": "the number of F ligands, n", "about": "These values are gathered from the members' own records, and the series may have further members that aren't given here. A pair of members is compared in the methods that have both. The methods disagree on it if two put it in opposite orders, each by more than any stated margin, and it's otherwise too close to tell if one is within that margin. Signs are counted likewise. A percentage is null where the mean size is within the margin. Agreement between methods doesn't show that they're right.", "quantities": [{"quantity": "the threshold at 0 K of dissociative attachment, with the electron on what is lost, in eV", "methods_and_checks": ["A threshold is the least energy that an electron has to bring for the parts at rest, with no barrier or resonance calculated, and a negative one means that the step gives out energy. Single points in PySCF, in a triple-zeta basis with diffuse functions (quadruple zeta for CCSD(T)), on ωB97X-D3(BJ) structures, with a shared spin–orbit shift and, unless the value is vertical, zero-point energy. A member may never have been made. Each ion has the lowest form that any start reached. Other isomers weren't searched for, and may lie lower. Thresholds of attachment aren't checked against measurements."], "members": [{"member": "e⁻ + BBr → B + Br⁻", "ωB97M-V": 1.14, "PBE0-D3(BJ)": 1.15, "r²SCAN-D4": 1.12, "B2GP-PLYP-D3(BJ)": 1.03, "CCSD(T)": 1.06}, {"member": "e⁻ + BFBr → BF + Br⁻", "ωB97M-V": -1.33, "PBE0-D3(BJ)": -0.86, "r²SCAN-D4": -0.76, "B2GP-PLYP-D3(BJ)": -1.11, "CCSD(T)": -1.34}, {"member": "e⁻ + BF2Br → BF2 + Br⁻", "ωB97M-V": 1.18, "PBE0-D3(BJ)": 1.09, "r²SCAN-D4": 1.0, "B2GP-PLYP-D3(BJ)": 1.08, "CCSD(T)": 1.11}], "agreement": {"margin": 0.05, "all methods": {"on_each_member's_sign": {"agree": 3, "disagree": 0}, "on_each_pair's_order": {"agree": 2, "disagree": 0, "too_close_to_tell": 1}}, "PBE0-D3(BJ) against ωB97M-V": {"on_each_member's_sign": {"agree": 3, "disagree": 0}, "on_each_pair's_order": {"agree": 2, "disagree": 0, "too_close_to_tell": 1}, "mean_difference": 0.13, "mean_absolute_difference_as_percent_of_the_mean_size": 15.6, "mean_absolute_difference_in_changes_between_members_as_percent_of_their_mean_size": 22.3}, "r²SCAN-D4 against ωB97M-V": {"on_each_member's_sign": {"agree": 3, "disagree": 0}, "on_each_pair's_order": {"agree": 2, "disagree": 0, "too_close_to_tell": 1}, "mean_difference": 0.123, "mean_absolute_difference_as_percent_of_the_mean_size": 21.1, "mean_absolute_difference_in_changes_between_members_as_percent_of_their_mean_size": 29.9}, "B2GP-PLYP-D3(BJ) against ωB97M-V": {"on_each_member's_sign": {"agree": 3, "disagree": 0}, "on_each_pair's_order": {"agree": 2, "disagree": 0, "too_close_to_tell": 1}, "mean_difference": 0.00333, "mean_absolute_difference_as_percent_of_the_mean_size": 11.8, "mean_absolute_difference_in_changes_between_members_as_percent_of_their_mean_size": 13.1}, "CCSD(T) against ωB97M-V": {"on_each_member's_sign": {"agree": 3, "disagree": 0}, "on_each_pair's_order": {"agree": 2, "disagree": 0, "too_close_to_tell": 1}, "mean_difference": -0.0533, "mean_absolute_difference_as_percent_of_the_mean_size": 4.4, "mean_absolute_difference_in_changes_between_members_as_percent_of_their_mean_size": 2.8}}}, {"quantity": "the threshold at 0 K of dissociative ionisation, in eV", "methods_and_checks": ["A threshold is the least energy that an electron has to bring for the parts at rest, with no barrier or resonance calculated, and a negative one means that the step gives out energy. Single points in PySCF, in a triple-zeta basis with diffuse functions (quadruple zeta for CCSD(T)), on ωB97X-D3(BJ) structures, with a shared spin–orbit shift and, unless the value is vertical, zero-point energy. A member may never have been made. Each ion has the lowest form that any start reached. Other isomers weren't searched for, and may lie lower. The check that follows covers only the members that are marked as within it. On 16 measured thresholds of dissociative ionisation (of halomethanes, three hydrides and three carbonyls), ωB97M-V is off by a mean of 0.25 eV (2.1%), which passes the limit of 3% that was set beforehand, as do its trends."], "members": [{"member": "e⁻ + BBr → B⁺ + Br + 2 e⁻", "ωB97M-V": 12.62, "PBE0-D3(BJ)": 13.05, "r²SCAN-D4": 13.2, "B2GP-PLYP-D3(BJ)": 12.73, "CCSD(T)": 12.55}, {"member": "e⁻ + BFBr → BF⁺ + Br + 2 e⁻", "ωB97M-V": 12.99, "PBE0-D3(BJ)": 13.25, "r²SCAN-D4": 13.25, "B2GP-PLYP-D3(BJ)": 13.0, "CCSD(T)": 13.03}], "agreement": {"margin": 0.05, "all methods": {"on_each_member's_sign": {"agree": 2, "disagree": 0}, "on_each_pair's_order": {"agree": 0, "disagree": 0, "too_close_to_tell": 1}}, "PBE0-D3(BJ) against ωB97M-V": {"on_each_member's_sign": {"agree": 2, "disagree": 0}, "on_each_pair's_order": {"agree": 1, "disagree": 0}, "mean_difference": 0.345, "mean_absolute_difference_as_percent_of_the_mean_size": 2.7, "mean_absolute_difference_in_changes_between_members_as_percent_of_their_mean_size": 45.9}, "r²SCAN-D4 against ωB97M-V": {"on_each_member's_sign": {"agree": 2, "disagree": 0}, "on_each_pair's_order": {"agree": 0, "disagree": 0, "too_close_to_tell": 1}, "mean_difference": 0.42, "mean_absolute_difference_as_percent_of_the_mean_size": 3.3, "mean_absolute_difference_in_changes_between_members_as_percent_of_their_mean_size": 86.5}, "B2GP-PLYP-D3(BJ) against ωB97M-V": {"on_each_member's_sign": {"agree": 2, "disagree": 0}, "on_each_pair's_order": {"agree": 1, "disagree": 0}, "mean_difference": 0.06, "mean_absolute_difference_as_percent_of_the_mean_size": 0.5, "mean_absolute_difference_in_changes_between_members_as_percent_of_their_mean_size": 27.0}, "CCSD(T) against ωB97M-V": {"on_each_member's_sign": {"agree": 2, "disagree": 0}, "on_each_pair's_order": {"agree": 1, "disagree": 0}, "mean_difference": -0.015, "mean_absolute_difference_as_percent_of_the_mean_size": 0.4, "mean_absolute_difference_in_changes_between_members_as_percent_of_their_mean_size": 29.7}}}]}